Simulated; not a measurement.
{"formula": "La2Rh4GaSi3", "space_group": "P-4m2", "property": "relaxed structure and formation energy", "method": {"name": "r²SCAN", "program": "dft", "known_error": "On alloys and other crystals with few anions or none in our tests, it missed measured formation enthalpies by 0.05 eV per atom and volumes by 1.5% on average. Its competing phases and elements may have used any of our builds. Put on one zero, their energies agreed within 0.13 meV per atom in nine of ten, but about one magnetic run in fifty ended in another state."}, "notes": ["A learned potential took the relaxation's first steps, and DFT finished it. No distortion of lower symmetry was looked for, except any that an order of spins or orbitals brings, so the crystal may be unstable against one.", "The hull is built from a list of measured and predicted phases of these elements, in the same method. Most of those were relaxed by a learned potential and then loosely by DFT, which in a few left the potential's cell as it was.", "In our tests the cohesive energies of 22 transition metals missed by 0.4 eV per atom on average, and a compound carries its elements' errors in proportion.", "The states at the Fermi level are averaged over about 0.1 eV.", "A label such as Rh1 counts that element's sites, in the structure's order.", "The formation energy is relative to double hcp La, fcc Rh, α-Ga and diamond Si.", "Our list of phases has no other structure of this formula, so none was compared."], "structure": {"cell": {"a": 4.215, "c": 10.005}, "sites": [["La", "2g", 0, 0.5, 0.2537], ["Rh", "1a", 0, 0, 0], ["Rh", "1b", 0.5, 0.5, 0], ["Rh", "2g", 0, 0.5, 0.6337], ["Ga", "1c", 0.5, 0.5, 0.5], ["Si", "1d", 0, 0, 0.5], ["Si", "2g", 0, 0.5, 0.8766]], "relaxed_in": "r²SCAN", "before_relaxation": {"source": "a calculated one from the Alexandria database", "space_group": "P-4m2", "cell": {"a": 4.234, "c": 10.043}, "sites": [["La", "2g", 0, 0.5, 0.2535], ["Rh", "1a", 0, 0, 0], ["Rh", "1b", 0.5, 0.5, 0], ["Rh", "2g", 0, 0.5, 0.6336], ["Ga", "1c", 0.5, 0.5, 0.5], ["Si", "1d", 0, 0, 0.5], ["Si", "2g", 0, 0.5, 0.8755]]}}, "values": {"formation_energy_eV_per_atom": -1.046, "energy_above_hull_meV_per_atom": 37, "cohesive_energy_eV_per_atom": 5.69, "band_gap_eV": 0.0, "states_at_fermi_level_per_eV_per_atom": 0.61, "unenhanced_sommerfeld_coefficient_mJ_per_K2_per_mol_of_atoms": 1.44, "density_g_per_cm3": 7.88, "volume_Å3_per_atom": 17.78, "magnetic_order": "none", "dimensions_of_bonding": 3, "is_polar": false, "nearest_neighbours_Å": {"Rh–Si": 2.43, "Rh–Ga": 2.5, "La–Rh": 3.19}, "neighbours": {"La": "8 Rh (4 at 3.19 and 4 at 3.30 Å), 2 Ga at 3.24 Å and 6 Si (2 at 3.24 and 4 at 3.25 Å) [1 more Si at 3.77 Å]", "Rh1 and Rh2": "4 Si at 2.44 Å, 4 Rh at 2.98 Å and 4 La at 3.30 Å", "Rh3": "3 Si (1 at 2.43 and 2 at 2.50 Å), 2 Ga at 2.50 Å and 4 La at 3.19 Å", "Ga": "4 Rh at 2.50 Å, 4 Si at 2.98 Å and 4 La at 3.24 Å", "Si1": "4 Rh at 2.50 Å, 4 Ga at 2.98 Å and 4 La at 3.24 Å", "Si2": "5 Rh (1 at 2.43 and 4 at 2.44 Å) and 4 La at 3.25 Å [1 more La at 3.77 Å]"}, "shortest_distances_of_other_pairs_Å": {"Si–Si": 3.87}, "lowest_mixture_of_other_formulas": [{"formula": "LaRh2Si2", "space_group": "I4/mmm", "share_of_atoms": 0.5, "formation_energy_eV_per_atom": -1.129, "structure_is_from": "the Materials Project"}, {"formula": "LaRh2GaSi", "space_group": "I4mm", "share_of_atoms": 0.5, "formation_energy_eV_per_atom": -1.037, "structure_is_from": "OQMD"}], "energy_above_that_mixture_meV_per_atom": 37}, "notes_on_the_results": {"notes": ["No lower state came from starting with parallel or opposed spins."]}, "run_times": {"relaxation_and_ground_state": ["The learned potential PET-MAD, first guess at the structure, which DFT may not use (10 atoms): 18 s on 4 vCPUs (AMD EPYC).", "r²SCAN single point, 11 runs (10 atoms): from 9 s (196 k-points, light settings) to 30 s (196 k-points, spin-polarised, light settings) on 4 vCPUs (AMD EPYC), summing to 3.1 min.", "r²SCAN single point, 2 runs (20 atoms, spin-polarised, light settings): 12 s (98 k-points) and 21 s (128 k-points) on 16 vCPUs (AMD EPYC).", "r²SCAN relaxation, 2 runs (10 atoms, 5 steps): 12 s (256 k-points) and 14 s (486 k-points) on 16 vCPUs (AMD EPYC).", "r²SCAN single point with band energies (10 atoms, 256 k-points, bands at 126 k-points): 12 s on 16 vCPUs (AMD EPYC).", "Together these used 32 vCPU-minutes."]}}